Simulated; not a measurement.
{"formula": "ScPtZn", "space_group": "Cmcm", "property": "relaxed structure and formation energy", "method": {"name": "r²SCAN", "program": "our DFT code", "known_error": "On alloys and other crystals with few anions or none in our tests, it missed measured formation enthalpies by 0.05 eV per atom and volumes by 1.5% on average."}, "notes": ["A learned potential took the relaxation's first steps, and DFT finished it. No distortion of lower symmetry was looked for, except any that an order of spins or orbitals brings, so the crystal may be unstable against one.", "The values with spin–orbit coupling rest on a further run, with no atom moved. All the others leave it out. In our tests on six compounds, our DFT code and VASP differed by 0.01 eV per atom on average in the coupling's effect on the formation energy.", "The hull is built from a list of measured and predicted phases of these elements, in the same method. Most of those were relaxed by a learned potential and then loosely by DFT, which in a few left the potential's cell as it was.", "In our tests the cohesive energies of 22 transition metals missed by 0.4 eV per atom on average, and a compound carries its elements' errors in proportion.", "The states at the Fermi level are averaged over about 0.1 eV."], "caution": "Some of these results are doubtful; see the notes after them.", "structure": {"cell": {"a": 4.226, "b": 9.267, "c": 5.241}, "sites": [["Sc", "4c", 0, 0.2896, 0.25], ["Pt", "4c", 0, 0.5989, 0.25], ["Zn", "4a", 0, 0, 0]], "relaxed_in": "r²SCAN", "before_relaxation": {"source": "a calculated one from the Materials Project", "space_group": "Cmcm", "cell": {"a": 4.232, "b": 9.286, "c": 5.241}, "sites": [["Sc", "4c", 0, 0.2901, 0.25], ["Pt", "4c", 0, 0.5988, 0.25], ["Zn", "4a", 0, 0, 0]]}}, "values": {"formation_energy_eV_per_atom": -1.015, "energy_above_hull_meV_per_atom": 0, "cohesive_energy_eV_per_atom": 4.74, "band_gap_eV": 0.0, "states_at_fermi_level_per_eV_per_atom": 0.44, "unenhanced_sommerfeld_coefficient_mJ_per_K2_per_mol_of_atoms": 1.05, "density_g_per_cm3": 9.88, "volume_Å3_per_atom": 17.1, "magnetic_order": "none", "formation_energy_with_spin_orbit_eV_per_atom": -1.002, "band_gap_with_spin_orbit_eV": 0.0, "states_at_fermi_level_with_spin_orbit_per_eV_per_atom": 0.45, "dimensions_of_bonding": 3, "is_polar": false, "nearest_neighbours_Å": {"Zn–Zn": 2.62, "Pt–Zn": 2.65, "Sc–Pt": 2.75}, "neighbours": {"Sc": "5 Pt (2 at 2.75, 2 at 2.82 and 1 at 2.87 Å), 6 Zn (2 at 2.99 and 4 at 3.16 Å) and 4 Sc at 3.45 Å", "Pt": "4 Zn at 2.65 Å and 5 Sc (2 at 2.75, 2 at 2.82 and 1 at 2.87 Å)", "Zn": "2 Zn at 2.62 Å, 4 Pt at 2.65 Å and 6 Sc (2 at 2.99 and 4 at 3.16 Å)"}, "shortest_distances_of_other_pairs_Å": {"Pt–Pt": 3.2}, "lowest_mixture_of_other_formulas": [{"formula": "ScPtZn2", "space_group": "Pmmn", "share_of_atoms": 0.667, "formation_energy_eV_per_atom": -0.756, "structure_is_from": "OQMD"}, {"formula": "ScPt", "space_group": "Cmcm", "share_of_atoms": 0.333, "formation_energy_eV_per_atom": -1.32, "structure_is_from": "OQMD"}], "energy_above_that_mixture_meV_per_atom": -71}, "notes_on_the_results": {"notes": ["The formation energy is relative to hcp Sc (ferromagnetic in r²SCAN, unlike the real metal; the moments lower it by about 40 meV per atom), fcc Pt and hcp Zn.", "The ScPt in the mixture lies 15 meV per atom below a measured form, which is in space group Pm-3m (COD 1523662).", "Learned potentials relaxed some other structures of this formula and put them higher, and DFT didn't calculate them, so one may still be lower. The nearest is in space group Pnma, and is estimated to lie about 35 meV per atom higher.", "The relaxed crystal is itself among the listed phases, one from the Materials Project, and the Materials Project or the COD lists a sample in its space group.", "No lower state came from starting with parallel or opposed spins."]}, "run_times": {"relaxation_and_ground_state": ["Our DFT code, r²SCAN single point, 11 runs: from 4 s (6 atoms, 320 k-points, light settings) to 53 s (6 atoms, 320 k-points, spin-polarised, light settings) on 4 vCPUs, summing to 4.7 min.", "Our DFT code, r²SCAN single point, 2 runs (12 atoms, spin-polarised, light settings): 14 s (210 k-points) and 33 s (192 k-points) on 16 vCPUs.", "Our DFT code, r²SCAN relaxation (6 atoms, 384 k-points, 5 steps): 28 s on 4 vCPUs (AMD EPYC).", "Our DFT code, r²SCAN single point with band energies (6 atoms, 480 k-points, bands at 357 k-points): 10 s on 16 vCPUs (AMD EPYC).", "Our DFT code, r²SCAN single point with density of states (6 atoms, 300 k-points, 2,400-point k-mesh for the density of states): 10 s on 16 vCPUs (AMD EPYC).", "Our DFT code, r²SCAN+SOC single point with density of states (6 atoms, 300 k-points, 2,400-point k-mesh for the density of states): 52 s on 16 vCPUs (AMD EPYC).", "Together these used 52 vCPU-minutes."]}}